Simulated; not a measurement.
{"formula": "Ni(IO3)2", "space_group": "P2_1", "property": "orbital make-up of the electronic states", "method": {"name": "r²SCAN, with Löwdin's projections of the states", "program": "our DFT code", "known_error": "In our tests on 61 crystals, our DFT code and VASP agreed within 0.05 eV on a centre and 1 point on a share nine times in ten, but another choice of orbitals often changes a share by 10 to 60% of itself, and typically moves a centre by 0.1 eV, or by 0.3 for an early metal's d and 0.7 for a metal's p."}, "notes": ["Our DFT code projects the states on free atoms' orbitals, made orthogonal by Löwdin's method, and our own script averages over energy, so counts and shares are approximate.", "A shell's centre is the mean energy of the middle 80% of its filled states, over all its element's atoms, and its marks are the means around their 10% and 90% points. Its count includes its share of the bonds, so a formally empty shell has one too.", "What a shell has below the lowest energy that is counted, as in the 2s bands of N, O and F, is left out, so its count can be short.", "Energies are from the valence-band top, and states are counted down to −12 eV. A shell may have gaps between its marks, so its centre is a mean and needn't be a level. Weight in a distant band can pull a mark far out, and the centre too.", "The shares of the highest filled and the lowest empty state are means over any states that are degenerate with them. Those within 0.3 eV can differ, since a flatter band nearby can outweigh that state.", "The rest of the states lies in shells that aren't named, such as most elements' outer s, or in no orbital, as between the atoms. Most metals' empty p shells aren't projected on, so their neighbours' counts and shares take in part of that weight.", "These states are calculated without spin–orbit coupling, which would split I 5p.", "The remaining notes are on the crystal's structure and ground state.", "r²SCAN can choose the wrong magnetic order, or give one to a crystal that really has none."], "caution": "The crystal's structure or ground state is in some doubt; see the notes after the results.", "values": {"filled_shells": {"Ni 3d": {"electrons_per_atom": 8.2, "centre_eV": -1.32, "lower_mark_eV": -4.1, "upper_mark_eV": -0.1}, "I 5p": {"electrons_per_atom": 2.2, "centre_eV": -5.75, "lower_mark_eV": -7.2, "upper_mark_eV": -2.2}, "O 2p": {"electrons_per_atom": 4.9, "centre_eV": -3.22, "lower_mark_eV": -6.5, "upper_mark_eV": -1.1}}, "shares_within_0.3_eV_of_the_valence_band_top_percent": {"Ni 3d": 70, "O 2p": 26, "I 5p": 2, "the rest": 2}, "shares_within_0.3_eV_of_the_conduction_band_bottom_percent": {"Ni 3d": 53, "I 5p": 24, "O 2p": 14, "the rest": 9}, "shares_of_the_highest_filled_state_percent": {"Ni 3d": 64, "O 2p": 31, "I 5p": 2, "the rest": 3}, "shares_of_the_lowest_empty_state_percent": {"Ni 3d": 41, "I 5p": 32, "O 2p": 16, "the rest": 11}}, "structure": {"cell": {"a": 5.424, "b": 5.169, "c": 9.317, "beta": 90.19}, "sites": [["Ni", "2a", 0.2328, 0, 0.2458], ["I", "2a", 0.2612, 0.4258, 0.5682], ["I", "2a", 0.2693, 0.9056, 0.9004], ["O", "2a", 0.0182, 0.7621, 0.3708], ["O", "2a", 0.0891, 0.7067, 0.7764], ["O", "2a", 0.1519, 0.7804, 0.0697], ["O", "2a", 0.3375, 0.2061, 0.4214], ["O", "2a", 0.4432, 0.2208, 0.1048], ["O", "2a", 0.4718, 0.2784, 0.6982]], "relaxed_in": "r²SCAN", "starting_structure": "a calculated one from the Alexandria database"}, "ground_state": {"method": "r²SCAN", "program": "our DFT code", "energy_above_hull_meV_per_atom": 0, "magnetic_order": "antiferromagnetic"}, "notes_on_the_results": {"notes": ["The remaining notes are on the crystal's structure and ground state.", "Without a U, the gap in r²SCAN of a compound with moments on an open d shell can be several times too narrow."]}, "run_times": {"this_property": ["Our DFT code, r²SCAN single point with density of states (36 atoms, 75 k-points, 330-point k-mesh for the density of states, spin-polarised): 2.1 min on 16 vCPUs (AMD EPYC)."]}}